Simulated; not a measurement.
{"material": "amorphous Al₀.₅Ta₀.₅O₁.₄₅N₀.₃₆ on InP", "family": "amorphous insulators on silicon, germanium and other cubic channels", "design": {"channel": "InP", "host": "Al", "guest": "Ta", "share": 0.5, "nitrogen": 0.2}, "what": "one periodic stack of amorphous Al₀.₅Ta₀.₅O₁.₄₅N₀.₃₆ and InP(001), with two interfaces", "formula": "Al27In48Ta27N22O87P40", "method": "A stack is periodic, with two abrupt interfaces on InP(001), and has no native oxide, interlayer, hydrogen or fixed charge. Both of the channel's faces end in In. The insulator has just enough extra anions to take the electrons of the faces' cut bonds. The insulator was melted and quenched between the faces by the learned potential PET-MAD, with every mass set to 25 u, under restraints that keep the channel whole, its back bonds free of anions, the anions apart and the film unpolarised. Then r²SCAN relaxed it for up to about eight steps at one k-point, with the channel's inner planes held, and lined up the two sides by the potentials at their atoms. The insulator's edges are medians over 6 cells of the glass alone, which PET-MAD quenched and r²SCAN relaxed. They are from PBE0 with 1/ε∞ of exact exchange, in one snapshot of PET-MAD's zero-point and 300 K vibrations. The channel's edges are HSE06's at r²SCAN's lattice, with the valence edge raised as spin–orbit coupling raises r²SCAN's. The code is our DFT code, but for the channel's lattice and spin–orbit shift and the glass's ε∞, which are VASP's.", "check_against_measurements": {"summary": "This method failed its check, against internal photoemission from one group on 12 channels and photoemission from seven groups on silicon. Between channels, a change in the insulator's conduction edge over the channel's valence edge was 0.68 eV off (root mean square), where 0.5 was allowed and predicting no change gives 0.70. A change of insulator was 0.69 eV off for electrons, against 0.64, and 0.87 for holes, against 0.92. Without silica, both were about twice as far off as predicting no change. Against internal photoemission, the conduction edges of insulators other than silica lay 0.5 eV too low on silicon, on average, and 0.5 eV too high on germanium. Barriers for holes were 0.7 eV too high on average, and Al₂O₃'s and HfO₂'s on silicon 0.9 to 2.3 eV too high. Nine of the alloy channels weren't compared, SiGe among them. The channel's gap, which the barrier for electrons subtracts, is unchecked, as are the density, the permittivity and the bonds.", "properties": {}}, "caveats": ["The potential feels no long-range field, and it sets where the ions near the interface end up, and so the interface's dipole. Melting eight pairs again in r²SCAN moved their mean barriers by up to 0.7 eV, and the standard errors leave that out.", "A stack has a gap if r²SCAN gives it over 0.3 eV at its one k-point. The others are averaged in, and the mean is unsound if they are the majority.", "By our own rule, a cell is partly crystallised if its cations' strongest Bragg peak is over half a perfect crystal's. Glassy ones have 0.15 to 0.4 of it, and some lie between.", "The hybrid's gaps of these glasses can miss those of real films by about 2 eV either way. Silica's is 9.9 eV against a measured 8.9 (Afanas'ev and Stesmans, 2000)."], "against_photoemission": "This very pair wasn't compared. In the check's Al₂O₃ on InP, the insulator's conduction edge over the channel's valence edge is within 0.1 eV of one group's measured value, and the barrier for holes is 1.08 eV above what follows from that group's gap of the insulator. Nitrogen moves the valence edge, and this design may miss by another amount.", "this_stack": {"electron_barrier_ev": 1.647, "hole_barrier_ev": 1.793, "r2scan_gap_at_one_k_point_ev": 1.647}, "mean_of_all_stacks": {"electron_barrier_ev": 1.819, "hole_barrier_ev": 1.62, "percent_with_a_gap": 100.0}, "partly_crystallised": false, "strongest_bragg_peak_of_the_cations": 0.139, "mean_atom_of_the_channel_faces": {"bonds_to_insulator_anions": 2.438, "bonds_to_insulator_cations": 0.438, "bonds_along_the_face": 0.0, "share_with_under_four_bonds": 0.0}, "largest_force_left_ev_angstrom": 0.106, "quench_ps": 13.8, "structure_from_learned_potential": {"lattice_angstrom": [[11.81, 0.0, 0.0], [0.0, 11.81, 0.0], [0.0, 0.0, 32.601]], "sites_fractional": [["In", 0.9902, 0.0112, 0.4601], ["In", 0.2679, 0.2673, 0.4441], ["In", 0.0338, 0.5153, 0.4686], ["In", 0.2569, 0.8171, 0.4622], ["In", 0.488, 0.0032, 0.4441], ["In", 0.7144, 0.2312, 0.4472], ["In", 0.4769, 0.4862, 0.4452], ["In", 0.7626, 0.7467, 0.4578], ["P", 0.1228, 0.389, 0.409], ["P", 0.3722, 0.1308, 0.3981], ["P", 0.1152, 0.8857, 0.4086], ["P", 0.3584, 0.6389, 0.4111], ["P", 0.6228, 0.3789, 0.403], ["P", 0.8701, 0.1266, 0.4085], ["P", 0.6281, 0.8679, 0.4117], ["P", 0.8856, 0.615, 0.4147], ["In", 0.0009, 0.2546, 0.3638], ["In", 0.2448, 0.9969, 0.3605], ["In", 0.9991, 0.7469, 0.3646], ["In", 0.2522, 0.5073, 0.3625], ["In", 0.5032, 0.2537, 0.3583], ["In", 0.7487, 0.9965, 0.3628], ["In", 0.496, 0.7441, 0.3642], ["In", 0.757, 0.504, 0.3632], ["P", 0.125, 0.125, 0.317], ["P", 0.375, 0.375, 0.317], ["P", 0.125, 0.625, 0.317], ["P", 0.375, 0.875, 0.317], ["P", 0.625, 0.125, 0.317], ["P", 0.875, 0.375, 0.317], ["P", 0.625, 0.625, 0.317], ["P", 0.875, 0.875, 0.317], ["In", 0.0, 0.0, 0.2717], ["In", 0.25, 0.25, 0.2717], ["In", 0.0, 0.5, 0.2717], ["In", 0.25, 0.75, 0.2717], ["In", 0.5, 0.0, 0.2717], ["In", 0.75, 0.25, 0.2717], ["In", 0.5, 0.5, 0.2717], ["In", 0.75, 0.75, 0.2717], ["P", 0.125, 0.375, 0.2264], ["P", 0.375, 0.125, 0.2264], ["P", 0.125, 0.875, 0.2264], ["P", 0.375, 0.625, 0.2264], ["P", 0.625, 0.375, 0.2264], ["P", 0.875, 0.125, 0.2264], ["P", 0.625, 0.875, 0.2264], ["P", 0.875, 0.625, 0.2264], ["In", 0.0, 0.25, 0.1811], ["In", 0.25, 0.0, 0.1811], ["In", 0.0, 0.75, 0.1811], ["In", 0.25, 0.5, 0.1811], ["In", 0.5, 0.25, 0.1811], ["In", 0.75, 0.0, 0.1811], ["In", 0.5, 0.75, 0.1811], ["In", 0.75, 0.5, 0.1811], ["P", 0.125, 0.125, 0.1358], ["P", 0.375, 0.375, 0.1358], ["P", 0.125, 0.625, 0.1358], ["P", 0.375, 0.875, 0.1358], ["P", 0.625, 0.125, 0.1358], ["P", 0.875, 0.375, 0.1358], ["P", 0.625, 0.625, 0.1358], ["P", 0.875, 0.875, 0.1358], ["In", 0.9981, 0.0035, 0.0919], ["In", 0.2513, 0.2475, 0.0908], ["In", 0.996, 0.5036, 0.0905], ["In", 0.2581, 0.743, 0.09], ["In", 0.5026, 0.9971, 0.0901], ["In", 0.7514, 0.2522, 0.088], ["In", 0.5052, 0.4968, 0.0889], ["In", 0.7459, 0.7528, 0.0898], ["P", 0.1258, 0.3772, 0.0472], ["P", 0.3722, 0.1176, 0.0447], ["P", 0.1226, 0.8729, 0.05], ["P", 0.3984, 0.6395, 0.0422], ["P", 0.6283, 0.3748, 0.0411], ["P", 0.8885, 0.1281, 0.0423], ["P", 0.6206, 0.873, 0.0426], ["P", 0.8702, 0.6273, 0.0453], ["In", 0.0168, 0.2558, 0.995], ["In", 0.2585, 0.972, 0.0029], ["In", 0.9909, 0.7663, 0.004], ["In", 0.2806, 0.491, 0.0109], ["In", 0.4992, 0.2321, 0.9976], ["In", 0.7542, 0.0001, 0.003], ["In", 0.5189, 0.7632, 0.9802], ["In", 0.7323, 0.5315, 0.9929], ["O", 0.4501, 0.5593, 0.9157], ["Ta", 0.2461, 0.0481, 0.5171], ["Ta", 0.2172, 0.6791, 0.8007], ["Al", 0.6249, 0.1418, 0.9188], ["Ta", 0.1109, 0.5695, 0.5669], ["O", 0.5109, 0.2359, 0.9289], ["O", 0.4437, 0.0794, 0.611], ["O", 0.7832, 0.7337, 0.6087], ["O", 0.748, 0.3852, 0.6492], ["Al", 0.0218, 0.3247, 0.6871], ["O", 0.897, 0.8461, 0.7427], ["O", 0.4965, 0.8425, 0.9175], ["Ta", 0.0075, 0.8131, 0.5214], ["Ta", 0.8935, 0.2404, 0.5302], ["O", 0.5906, 0.5806, 0.48], ["O", 0.3319, 0.0471, 0.9422], ["Ta", 0.2784, 0.7511, 0.6985], ["O", 0.5674, 0.3221, 0.6879], ["O", 0.0422, 0.2113, 0.5635], ["Al", 0.1055, 0.8558, 0.9185], ["O", 0.5342, 0.3125, 0.5405], ["O", 0.1783, 0.6553, 0.6741], ["Al", 0.8501, 0.9841, 0.7576], ["O", 0.1537, 0.4729, 0.9552], ["Ta", 0.3811, 0.6892, 0.5592], ["Al", 0.083, 0.1581, 0.8403], ["O", 0.7072, 0.6868, 0.7609], ["Al", 0.5739, 0.8938, 0.8737], ["O", 0.6861, 0.1087, 0.6602], ["O", 0.4669, 0.1029, 0.6929], ["O", 0.6772, 0.7886, 0.6887], ["Ta", 0.5718, 0.6967, 0.7193], ["O", 0.1545, 0.8496, 0.7214], ["O", 0.4051, 0.2077, 0.8373], ["O", 0.0369, 0.3554, 0.7422], ["N", 0.0471, 0.6537, 0.5167], ["Al", 0.6975, 0.9571, 0.6789], ["O", 0.0548, 0.6869, 0.8235], ["Ta", 0.432, 0.9287, 0.6278], ["Ta", 0.5329, 0.3358, 0.8136], ["O", 0.7051, 0.9752, 0.7359], ["Ta", 0.5244, 0.2088, 0.6503], ["O", 0.7869, 0.4564, 0.7278], ["O", 0.7495, 0.697, 0.5187], ["Al", 0.1965, 0.0996, 0.9294], ["Ta", 0.076, 0.1262, 0.6174], ["O", 0.6324, 0.8711, 0.8198], ["N", 1.0, 0.026, 0.7347], ["O", 0.2209, 0.848, 0.8008], ["O", 0.0922, 0.0348, 0.813], ["Ta", 0.0281, 0.564, 0.9322], ["Ta", 0.7845, 0.7632, 0.9314], ["Ta", 0.8045, 0.3734, 0.9222], ["O", 0.9141, 0.4947, 0.7951], ["O", 0.3452, 0.7314, 0.5072], ["O", 0.6894, 0.4753, 0.5592], ["Al", 0.366, 0.906, 0.9282], ["O", 0.8412, 0.7406, 0.8152], ["Ta", 0.4578, 0.5762, 0.8563], ["O", 0.0112, 0.8702, 0.8785], ["O", 0.3234, 0.8894, 0.6683], ["O", 0.749, 0.2906, 0.5061], ["O", 0.1657, 0.2276, 0.9567], ["Ta", 0.6668, 0.4527, 0.6911], ["N", 0.0681, 0.7188, 0.9477], ["Ta", 0.3852, 0.5007, 0.7518], ["N", 0.5525, 0.6945, 0.5794], ["O", 0.7106, 0.8544, 0.8957], ["O", 0.948, 0.1787, 0.858], ["Ta", 0.9891, 0.9169, 0.6896], ["O", 0.0829, 0.987, 0.6481], ["Ta", 0.7948, 0.2223, 0.6373], ["Al", 0.3105, 0.8502, 0.8468], ["Al", 0.6763, 0.3257, 0.5605], ["O", 0.5766, 0.1387, 0.4727], ["O", 0.825, 0.2752, 0.7988], ["O", 0.297, 0.3582, 0.8934], ["O", 0.6415, 0.5951, 0.6624], ["O", 0.6559, 0.4238, 0.7999], ["O", 0.6265, 0.2511, 0.6079], ["O", 0.968, 0.8387, 0.5755], ["O", 0.1655, 0.2768, 0.8168], ["N", 0.3392, 0.9736, 0.4776], ["N", 0.6736, 0.6814, 0.9616], ["Al", 0.9286, 0.7445, 0.6136], ["N", 0.8875, 0.5012, 0.9511], ["Al", 0.7981, 0.415, 0.8138], ["O", 0.5169, 0.814, 0.7511], ["O", 0.4652, 0.2868, 0.7616], ["O", 0.3958, 0.2722, 0.6277], ["N", 0.4983, 0.0471, 0.781], ["O", 0.3939, 0.1314, 0.5341], ["O", 0.3809, 0.8463, 0.5832], ["Al", 0.6873, 0.7306, 0.8146], ["O", 0.0467, 0.5134, 0.8783], ["O", 0.2486, 0.8613, 0.8961], ["O", 0.9986, 0.4731, 0.6816], ["Al", 0.9352, 0.4768, 0.7372], ["N", 0.6552, 0.4155, 0.9446], ["O", 0.4465, 0.5388, 0.5417], ["O", 0.883, 0.6812, 0.8949], ["O", 0.8536, 0.8637, 0.9715], ["N", 0.5866, 0.6501, 0.844], ["O", 0.0987, 0.4153, 0.5822], ["O", 0.2714, 0.3931, 0.7385], ["O", 0.901, 0.8547, 0.4804], ["N", 0.2575, 0.0893, 0.7494], ["O", 0.3554, 0.8415, 0.9775], ["O", 0.3, 0.3199, 0.5583], ["O", 0.2221, 0.0994, 0.5824], ["Al", 0.4089, 0.3996, 0.5328], ["O", 0.5231, 0.4048, 0.8687], ["O", 0.6419, 0.0976, 0.9696], ["Ta", 0.7993, 0.1682, 0.838], ["Al", 0.1595, 0.3717, 0.7733], ["Ta", 0.1453, 0.9854, 0.7628], ["Al", 0.4945, 0.0853, 0.8368], ["Al", 0.8594, 0.7131, 0.7596], ["N", 0.3787, 0.3789, 0.9728], ["O", 0.1207, 0.9821, 0.9496], ["Ta", 0.6308, 0.6022, 0.535], ["N", 0.1827, 0.1849, 0.4953], ["O", 0.6194, 0.202, 0.8256], ["N", 0.3265, 0.6874, 0.8418], ["N", 0.4031, 0.3441, 0.4785], ["O", 0.8931, 0.2547, 0.6809], ["Ta", 0.4976, 0.4042, 0.9281], ["O", 0.8144, 0.0368, 0.8064], ["O", 0.5864, 0.0459, 0.8794], ["O", 0.9199, 0.1175, 0.6195], ["N", 0.1241, 0.9233, 0.5101], ["O", 0.9907, 0.3541, 0.5045], ["Al", 0.5936, 0.9314, 0.7714], ["O", 0.1081, 0.2395, 0.6541], ["N", 0.5331, 0.5309, 0.7283], ["O", 0.8473, 0.9477, 0.6693], ["O", 0.4354, 0.7097, 0.6832], ["O", 0.425, 0.9425, 0.8508], ["Al", 0.0294, 0.6191, 0.6768], ["O", 0.9756, 0.7593, 0.6649], ["O", 0.1751, 0.4663, 0.511], ["Al", 0.0275, 0.5377, 0.8268], ["O", 0.9029, 0.0966, 0.5078], ["Al", 0.3525, 0.1865, 0.5847], ["O", 0.1513, 0.5113, 0.7975], ["Al", 0.2773, 0.2581, 0.8561], ["Ta", 0.413, 0.1368, 0.7461], ["Ta", 0.639, 0.735, 0.6278], ["O", 0.0095, 0.6187, 0.61], ["Al", 0.243, 0.3535, 0.9425], ["O", 0.9571, 0.6266, 0.7312], ["Al", 0.9471, 0.7615, 0.8536], ["N", 0.5872, 0.8965, 0.6363], ["N", 0.8196, 0.2729, 0.58], ["Ta", 0.1457, 0.3217, 0.5354], ["N", 0.4133, 0.4749, 0.8075], ["O", 0.7412, 0.2118, 0.8947], ["Al", 0.4833, 0.2179, 0.5026], ["N", 0.3021, 0.6519, 0.7495], ["N", 0.249, 0.6296, 0.5832], ["O", 0.8994, 0.2701, 0.9498], ["O", 0.8176, 0.4166, 0.867], ["O", 0.1906, 0.1472, 0.8782]]}, "structure_after_r2scan": {"lattice_angstrom": [[11.81, 0.0, 0.0], [0.0, 11.81, 0.0], [0.0, 0.0, 32.601]], "sites_fractional": [["In", 0.987, 0.0055, 0.4594], ["In", 0.2682, 0.2654, 0.4453], ["In", 0.0327, 0.5124, 0.4693], ["In", 0.2589, 0.8123, 0.4614], ["In", 0.4882, 0.0004, 0.4443], ["In", 0.7128, 0.2296, 0.4472], ["In", 0.4772, 0.4855, 0.4467], ["In", 0.7605, 0.7414, 0.4586], ["P", 0.1231, 0.388, 0.4099], ["P", 0.3725, 0.1293, 0.3987], ["P", 0.1148, 0.885, 0.4093], ["P", 0.3588, 0.6381, 0.4119], ["P", 0.622, 0.3795, 0.4037], ["P", 0.8693, 0.1267, 0.4088], ["P", 0.6292, 0.8657, 0.4123], ["P", 0.8849, 0.6127, 0.4151], ["In", 0.0008, 0.2543, 0.364], ["In", 0.244, 0.9961, 0.3607], ["In", 0.9978, 0.7459, 0.365], ["In", 0.2515, 0.5064, 0.3629], ["In", 0.5028, 0.2534, 0.3587], ["In", 0.7483, 0.9961, 0.363], ["In", 0.4965, 0.7439, 0.3644], ["In", 0.7568, 0.5036, 0.3632], ["P", 0.125, 0.125, 0.317], ["P", 0.375, 0.375, 0.317], ["P", 0.125, 0.625, 0.317], ["P", 0.375, 0.875, 0.317], ["P", 0.625, 0.125, 0.317], ["P", 0.875, 0.375, 0.317], ["P", 0.625, 0.625, 0.317], ["P", 0.875, 0.875, 0.317], ["In", 0.0, 0.0, 0.2717], ["In", 0.25, 0.25, 0.2717], ["In", 0.0, 0.5, 0.2717], ["In", 0.25, 0.75, 0.2717], ["In", 0.5, 0.0, 0.2717], ["In", 0.75, 0.25, 0.2717], ["In", 0.5, 0.5, 0.2717], ["In", 0.75, 0.75, 0.2717], ["P", 0.125, 0.375, 0.2264], ["P", 0.375, 0.125, 0.2264], ["P", 0.125, 0.875, 0.2264], ["P", 0.375, 0.625, 0.2264], ["P", 0.625, 0.375, 0.2264], ["P", 0.875, 0.125, 0.2264], ["P", 0.625, 0.875, 0.2264], ["P", 0.875, 0.625, 0.2264], ["In", 0.0, 0.25, 0.1811], ["In", 0.25, 0.0, 0.1811], ["In", 0.0, 0.75, 0.1811], ["In", 0.25, 0.5, 0.1811], ["In", 0.5, 0.25, 0.1811], ["In", 0.75, 0.0, 0.1811], ["In", 0.5, 0.75, 0.1811], ["In", 0.75, 0.5, 0.1811], ["P", 0.125, 0.125, 0.1358], ["P", 0.375, 0.375, 0.1358], ["P", 0.125, 0.625, 0.1358], ["P", 0.375, 0.875, 0.1358], ["P", 0.625, 0.125, 0.1358], ["P", 0.875, 0.375, 0.1358], ["P", 0.625, 0.625, 0.1358], ["P", 0.875, 0.875, 0.1358], ["In", 0.9982, 0.0026, 0.0919], ["In", 0.2508, 0.2479, 0.0907], ["In", 0.9964, 0.5031, 0.0907], ["In", 0.2581, 0.7429, 0.0899], ["In", 0.5024, 0.9971, 0.0898], ["In", 0.7522, 0.2507, 0.0883], ["In", 0.5058, 0.4953, 0.0888], ["In", 0.7462, 0.7526, 0.0895], ["P", 0.1254, 0.3773, 0.0468], ["P", 0.3722, 0.1184, 0.0445], ["P", 0.1216, 0.8712, 0.0497], ["P", 0.3989, 0.6386, 0.0419], ["P", 0.6281, 0.3711, 0.0412], ["P", 0.8878, 0.1264, 0.0423], ["P", 0.6186, 0.8708, 0.0423], ["P", 0.8697, 0.6253, 0.0452], ["In", 0.0154, 0.2539, 0.9956], ["In", 0.2586, 0.9718, 0.0036], ["In", 0.9891, 0.7645, 0.0038], ["In", 0.2802, 0.4905, 0.0102], ["In", 0.5008, 0.2292, 0.9967], ["In", 0.7523, 0.9989, 0.003], ["In", 0.517, 0.7584, 0.9801], ["In", 0.7322, 0.5264, 0.9929], ["O", 0.4494, 0.5565, 0.9159], ["Ta", 0.2466, 0.0412, 0.5175], ["Ta", 0.217, 0.675, 0.8004], ["Al", 0.6224, 0.1382, 0.9183], ["Ta", 0.1132, 0.5631, 0.5672], ["O", 0.5086, 0.233, 0.9277], ["O", 0.4449, 0.0727, 0.6113], ["O", 0.7859, 0.7261, 0.61], ["O", 0.7461, 0.3815, 0.6487], ["Al", 0.0216, 0.3192, 0.6873], ["O", 0.8952, 0.8406, 0.743], ["O", 0.4932, 0.8395, 0.9174], ["Ta", 0.0073, 0.8089, 0.5218], ["Ta", 0.895, 0.2341, 0.5301], ["O", 0.5921, 0.5842, 0.4802], ["O", 0.3291, 0.044, 0.9426], ["Ta", 0.2788, 0.7457, 0.6989], ["O", 0.5669, 0.3151, 0.6883], ["O", 0.0419, 0.2073, 0.5645], ["Al", 0.1025, 0.8536, 0.9185], ["O", 0.5354, 0.3074, 0.5414], ["O", 0.1789, 0.6503, 0.6743], ["Al", 0.85, 0.9788, 0.7576], ["O", 0.1508, 0.4711, 0.9544], ["Ta", 0.3811, 0.6836, 0.5595], ["Al", 0.0824, 0.1542, 0.8402], ["O", 0.7053, 0.6821, 0.7611], ["Al", 0.571, 0.8887, 0.8734], ["O", 0.6853, 0.103, 0.6603], ["O", 0.4663, 0.097, 0.6935], ["O", 0.6763, 0.7841, 0.689], ["Ta", 0.5701, 0.6917, 0.7193], ["O", 0.1555, 0.8429, 0.7224], ["O", 0.4037, 0.2036, 0.8373], ["O", 0.0356, 0.3496, 0.7424], ["N", 0.0478, 0.6489, 0.5177], ["Al", 0.6963, 0.9514, 0.679], ["O", 0.0543, 0.6824, 0.8238], ["Ta", 0.4318, 0.9223, 0.6284], ["Ta", 0.5319, 0.3321, 0.8139], ["O", 0.7042, 0.9705, 0.736], ["Ta", 0.5253, 0.202, 0.6505], ["O", 0.7866, 0.4485, 0.728], ["O", 0.7533, 0.6931, 0.5201], ["Al", 0.1937, 0.0965, 0.9297], ["Ta", 0.0759, 0.1203, 0.6178], ["O", 0.6308, 0.8668, 0.8194], ["N", 0.9994, 0.02, 0.7347], ["O", 0.22, 0.8433, 0.8012], ["O", 0.0932, 0.0303, 0.8132], ["Ta", 0.0247, 0.5621, 0.931], ["Ta", 0.7836, 0.7584, 0.9312], ["Ta", 0.8027, 0.3678, 0.9224], ["O", 0.9137, 0.489, 0.7951], ["O", 0.3413, 0.7271, 0.5084], ["O", 0.6914, 0.4704, 0.5586], ["Al", 0.363, 0.9025, 0.9289], ["O", 0.8393, 0.7345, 0.8154], ["Ta", 0.4551, 0.5739, 0.8564], ["O", 0.0073, 0.8662, 0.8786], ["O", 0.3256, 0.8862, 0.67], ["O", 0.7501, 0.2844, 0.5067], ["O", 0.163, 0.2251, 0.9567], ["Ta", 0.6663, 0.4463, 0.6915], ["N", 0.0662, 0.7159, 0.9477], ["Ta", 0.3846, 0.4937, 0.7516], ["N", 0.555, 0.6904, 0.5801], ["O", 0.7076, 0.8479, 0.8957], ["O", 0.9473, 0.1751, 0.8581], ["Ta", 0.9876, 0.9114, 0.6893], ["O", 0.0832, 0.9807, 0.6483], ["Ta", 0.7942, 0.2181, 0.6373], ["Al", 0.3085, 0.8461, 0.8472], ["Al", 0.6786, 0.3202, 0.5605], ["O", 0.5773, 0.1354, 0.4731], ["O", 0.8238, 0.2695, 0.7986], ["O", 0.296, 0.3549, 0.8933], ["O", 0.6429, 0.5911, 0.664], ["O", 0.6552, 0.4191, 0.8003], ["O", 0.6277, 0.2453, 0.6082], ["O", 0.9689, 0.8341, 0.576], ["O", 0.1647, 0.273, 0.8169], ["N", 0.34, 0.9684, 0.478], ["N", 0.6736, 0.6778, 0.9619], ["Al", 0.9315, 0.7386, 0.6137], ["N", 0.8869, 0.4961, 0.9508], ["Al", 0.7977, 0.4092, 0.8137], ["O", 0.5148, 0.8098, 0.7509], ["O", 0.4631, 0.2846, 0.7621], ["O", 0.3971, 0.2658, 0.6278], ["N", 0.4974, 0.0446, 0.7807], ["O", 0.3952, 0.1266, 0.5343], ["O", 0.3792, 0.8392, 0.5842], ["Al", 0.6854, 0.7264, 0.8145], ["O", 0.0453, 0.5069, 0.8777], ["O", 0.2466, 0.858, 0.8965], ["O", 0.9999, 0.4678, 0.6819], ["Al", 0.9346, 0.4715, 0.737], ["N", 0.6537, 0.4094, 0.9446], ["O", 0.4493, 0.5349, 0.5418], ["O", 0.8847, 0.6751, 0.8952], ["O", 0.8492, 0.8604, 0.9713], ["N", 0.5834, 0.6488, 0.8447], ["O", 0.104, 0.4098, 0.5836], ["O", 0.2706, 0.3855, 0.7386], ["O", 0.902, 0.849, 0.4803], ["N", 0.2567, 0.0848, 0.7498], ["O", 0.3538, 0.8398, 0.9784], ["O", 0.3022, 0.3151, 0.5587], ["O", 0.2234, 0.0945, 0.583], ["Al", 0.4111, 0.3953, 0.5336], ["O", 0.5202, 0.4022, 0.8684], ["O", 0.6389, 0.0974, 0.9698], ["Ta", 0.7985, 0.1634, 0.838], ["Al", 0.1586, 0.3664, 0.7731], ["Ta", 0.1449, 0.9802, 0.7631], ["Al", 0.4929, 0.0812, 0.8366], ["Al", 0.8574, 0.7076, 0.7596], ["N", 0.3767, 0.376, 0.9725], ["O", 0.117, 0.9793, 0.9494], ["Ta", 0.6335, 0.599, 0.5356], ["N", 0.1841, 0.1806, 0.4966], ["O", 0.6188, 0.1985, 0.826], ["N", 0.3236, 0.6834, 0.8423], ["N", 0.405, 0.3414, 0.4795], ["O", 0.8916, 0.2521, 0.6811], ["Ta", 0.4957, 0.4009, 0.9279], ["O", 0.8145, 0.0318, 0.8065], ["O", 0.5847, 0.0411, 0.8793], ["O", 0.9199, 0.113, 0.6209], ["N", 0.1254, 0.9184, 0.5119], ["O", 0.9914, 0.3496, 0.5056], ["Al", 0.5916, 0.9275, 0.7711], ["O", 0.1081, 0.2319, 0.6551], ["N", 0.5325, 0.5251, 0.7281], ["O", 0.8459, 0.9421, 0.6694], ["O", 0.4364, 0.7043, 0.6822], ["O", 0.4238, 0.9375, 0.8499], ["Al", 0.0303, 0.6133, 0.6765], ["O", 0.9758, 0.7537, 0.6654], ["O", 0.1744, 0.4622, 0.5125], ["Al", 0.0275, 0.5333, 0.8263], ["O", 0.9068, 0.0899, 0.5085], ["Al", 0.3535, 0.18, 0.5848], ["O", 0.1509, 0.5069, 0.797], ["Al", 0.276, 0.2541, 0.8562], ["Ta", 0.4118, 0.1344, 0.7461], ["Ta", 0.6418, 0.7288, 0.6287], ["O", 0.012, 0.6128, 0.6107], ["Al", 0.2401, 0.3509, 0.9422], ["O", 0.9555, 0.6213, 0.7314], ["Al", 0.9456, 0.7565, 0.8534], ["N", 0.5878, 0.891, 0.6364], ["N", 0.8208, 0.2672, 0.5803], ["Ta", 0.1473, 0.3161, 0.5362], ["N", 0.4124, 0.4723, 0.8074], ["O", 0.7409, 0.2054, 0.895], ["Al", 0.4841, 0.2142, 0.5029], ["N", 0.304, 0.6463, 0.7496], ["N", 0.2508, 0.6232, 0.5841], ["O", 0.8941, 0.2655, 0.9516], ["O", 0.8154, 0.409, 0.8669], ["O", 0.1893, 0.1438, 0.8784]]}, "definitions": "The barrier for holes is the channel's valence edge less the insulator's, and that for electrons is the insulator's conduction edge less the channel's. By our own rule, the glass's valence edge passes over one filled level for every 20 anions, which in oxides usually puts it 0.2 to 0.7 eV under the highest, and with nitrogen can put it further. Its conduction edge passes over up to as many empty levels that are spread over fewer than ten atoms.", "run_times": ["r²SCAN and HSE06 on the channel's crystal in our DFT code (8 atoms): 28 s on 16 vCPUs (AMD EPYC).", "melt, quench and vibrations of the glass with PET-MAD, 6 runs (107 atoms): 2,196 to 2,547 s each on 4 vCPUs (AMD EPYC).", "r²SCAN relaxation of the glass in our DFT code, 6 runs (107 atoms): 166 to 390 s each on 16 vCPUs (AMD EPYC, Intel Xeon).", "levels of the glass in our DFT code, once with HSE06 and twice with dielectric-dependent PBE0, 6 runs (107 atoms): 155 to 775 s each on 16 vCPUs (AMD EPYC, Intel Xeon).", "melt and quench of the insulator on the channel with PET-MAD, 10 runs (251 atoms): 882 to 6,106 s each on 16 vCPUs (AMD EPYC, Intel Xeon).", "r²SCAN relaxation of the stack in our DFT code, 10 runs (251 atoms): 221 to 434 s each on 16 vCPUs (AMD EPYC)."]}